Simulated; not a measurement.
{"material": "Al₀.₂₅Ga₀.₇₅N/In₀.₁₂₅Al₀.₆₂₅Ga₀.₂₅N on AlN(0001)", "family": "junctions of wurtzite nitrides and oxides", "design": {"substrate": "AlN", "face": "0001", "first": "Al0.25Ga0.75N", "second": "In0.125Al0.625Ga0.25N"}, "junction": "Al₀.₂₅Ga₀.₇₅N/In₀.₁₂₅Al₀.₆₂₅Ga₀.₂₅N on AlN(0001)", "substrate": "AlN", "face": "0001", "method": "VASP. Each layer is strained to the substrate's lattice and relaxed in r²SCAN+rVV10. Its band edges are HSE06's, plus the shift that spin–orbit coupling gives the valence edge in r²SCAN. A superlattice of the two, relaxed in r²SCAN, lines them up. An alloy's conduction edge is the centre of its lowest unfolded valley.", "check_against_measurements": {"summary": "Against ten measured wurtzite junctions, all with GaN or ZnO as one side, changes in the barrier for holes were worse than predicting none. That comes from ScAlN on GaN, which missed a second-hand value (Jin et al., 2020, as quoted by Lonergan et al., 2026) by 0.79 eV. Our DFT code gives the same barrier within 0.01, and the cause is unchecked. Scandium was left out of these rules after that was seen. The other nine missed by 0.07 on average, where their measured barriers average only 0.11 and none is over 0.25, so they miss the bar too. Of four barriers for electrons, two came out at about half the measured value, and one at over twice it. Larger barriers are unchecked, and the gaps weren't scored.", "properties": {"barrier for electrons": {"bar": "missed, with only four measured junctions against the six needed, which were 0.18 eV off on barriers that average 0.33", "least_change_taken_as_resolved": "0.35 eV"}, "barrier for holes": {"bar": "missed, with an error in a change of 0.25 eV, or 0.09 without one junction with scandium, where predicting no change has 0.17 and the bar is half of that", "least_change_taken_as_resolved": "0.35 eV"}}, "failed": {"barrier for holes, counting one junction with scandium, which was then left out of the family": "an error in a change of 0.25 eV, against a bar of 0.09 and 0.17 for predicting no change"}}, "limits": "The atoms are at rest and the interfaces abrupt. Each layer is taken as coherent and uniform, whether or not it could be grown so. This method's gaps are mostly too small, by up to about 0.3 eV in cubic III–V compounds, 0.5 in cubic II–VI ones and 0.9 in ZnO, so it can close a narrow gap that is really open. On this polar face the layers' polarisation gives them fields. The barriers are the steps at the interfaces, without those. An alloy's small cell can split its top valence bands without any strain, which lifts its valence edge. The small cell also mixes the valleys, so the conduction edge can lie 0.3 eV above the cell's lowest level, and is then uncertain by about 0.1. The line-up is the mean over two cuts of the alloy's cell, of which the first is shown.", "definition": "A barrier is the step in energy that a carrier meets in passing from the first layer into the second, as the mean of the superlattice's two interfaces. For electrons it is the second layer's conduction edge less the first's, and for holes the first layer's valence edge less the second's.", "barriers_eV": {"HSE06": {"electrons": -0.027, "holes": 0.036}, "HSE06 with spin–orbit coupling": {"electrons": -0.027, "holes": 0.037}}, "alignment_as_calculated": "of type II, with electrons in the second layer and holes in the first, whose edges lie 3.83 eV apart, though its smaller barrier is near enough to zero for the method's error to change the type", "fields_along_0001_in_the_superlattices_layers_MV_per_cm": [-0.9, -0.3], "first_layer": {"material": "Al0.25Ga0.75N", "cell": "one special quasirandom structure of 32 atoms", "unstrained_a_by_Vegards_law_A": 3.162, "mean_strain_in_plane_percent": -1.9, "strain_along_growth_axis_percent": 1.06, "mean_tensile_stress_in_plane_GPa": -9.1, "mean_bond_lengths_A": {"Al–N": 1.876, "Ga–N": 1.927}, "band_gap_eV": {"HSE06": 3.856, "HSE06 with spin–orbit coupling": 3.856}, "HSE06_valleys_above_conduction_edge_eV": {"Γ": [0.0], "U": [1.67, 1.66, 1.65], "K": [2.16], "M": [2.83, 2.79, 2.8]}, "r2SCAN_splitting_of_top_two_valence_bands_by_strain_and_the_cells_low_symmetry_eV": 0.017, "structure_before_relaxing": {"cell_A": [[6.204, 0.0, 0.0], [-3.102, 5.373, 0.0], [0.0, 0.0, 10.375]], "symbols": ["Al", "N", "Ga", "N", "Ga", "N", "Ga", "N", "Ga", "N", "Al", "N", "Ga", "N", "Ga", "N", "Ga", "N", "Ga", "N", "Al", "N", "Ga", "N", "Ga", "N", "Ga", "N", "Al", "N", "Ga", "N"], "positions_A": [[-0.0, 1.791, 1.297], [-0.0, 1.791, 3.242], [1.551, 0.895, 3.89], [1.551, 0.895, 0.648], [-0.0, 1.791, 6.484], [-0.0, 1.791, 8.429], [1.551, 0.895, 9.078], [1.551, 0.895, 5.836], [-1.551, 4.477, 1.297], [-1.551, 4.477, 3.242], [-0.0, 3.582, 3.89], [-0.0, 3.582, 0.648], [-1.551, 4.477, 6.484], [-1.551, 4.477, 8.429], [-0.0, 3.582, 9.078], [-0.0, 3.582, 5.836], [3.102, 1.791, 1.297], [3.102, 1.791, 3.242], [4.653, 0.895, 3.89], [4.653, 0.895, 0.648], [3.102, 1.791, 6.484], [3.102, 1.791, 8.429], [4.653, 0.895, 9.078], [4.653, 0.895, 5.836], [1.551, 4.477, 1.297], [1.551, 4.477, 3.242], [3.102, 3.582, 3.89], [3.102, 3.582, 0.648], [1.551, 4.477, 6.484], [1.551, 4.477, 8.429], [3.102, 3.582, 9.078], [3.102, 3.582, 5.836]]}, "structure_after_relaxing": {"cell_A": [[6.204, 0.0, 0.0], [-3.102, 5.373, 0.0], [0.0, 0.0, 10.365]], "symbols": ["Al", "N", "Ga", "N", "Ga", "N", "Ga", "N", "Ga", "N", "Al", "N", "Ga", "N", "Ga", "N", "Ga", "N", "Ga", "N", "Al", "N", "Ga", "N", "Ga", "N", "Ga", "N", "Al", "N", "Ga", "N"], "positions_A": [[-0.002, 1.793, 1.306], [-0.004, 1.829, 3.203], [1.545, 0.9, 3.894], [1.516, 0.914, 0.665], [0.0, 1.798, 6.476], [0.0, 1.793, 8.41], [1.554, 0.9, 9.08], [1.584, 0.917, 5.835], [-1.55, 4.475, 1.313], [-1.522, 4.456, 3.264], [0.001, 3.575, 3.888], [0.002, 3.544, 0.659], [-1.541, 4.475, 6.475], [-1.545, 4.478, 8.415], [0.008, 3.583, 9.082], [0.035, 3.599, 5.776], [3.104, 1.791, 1.302], [3.104, 1.794, 3.235], [4.657, 0.898, 3.906], [4.688, 0.912, 0.654], [3.104, 1.79, 6.479], [3.102, 1.787, 8.366], [4.65, 0.891, 9.067], [4.621, 0.878, 5.858], [1.549, 4.478, 1.316], [1.52, 4.459, 3.258], [3.099, 3.582, 3.92], [3.099, 3.584, 0.631], [1.544, 4.475, 6.464], [1.545, 4.477, 8.354], [3.094, 3.58, 9.054], [3.07, 3.562, 5.87]]}}, "second_layer": {"material": "In0.125Al0.625Ga0.25N", "cell": "one special quasirandom structure of 32 atoms", "unstrained_a_by_Vegards_law_A": 3.177, "mean_strain_in_plane_percent": -2.36, "strain_along_growth_axis_percent": 1.53, "mean_tensile_stress_in_plane_GPa": -11.1, "mean_bond_lengths_A": {"Al–N": 1.883, "Ga–N": 1.929, "In–N": 2.072}, "band_gap_eV": {"HSE06": 3.865, "HSE06 with spin–orbit coupling": 3.866}, "HSE06_valleys_above_conduction_edge_eV": {"Γ": [0.0], "U": [1.48, 1.52, 1.48], "K": [1.79], "M": [2.49, 2.46, 2.43]}, "r2SCAN_splitting_of_top_two_valence_bands_by_strain_and_the_cells_low_symmetry_eV": 0.191, "structure_before_relaxing": {"cell_A": [[6.204, 0.0, 0.0], [-3.102, 5.373, 0.0], [0.0, 0.0, 10.38]], "symbols": ["In", "N", "Al", "N", "Al", "N", "Ga", "N", "Al", "N", "Al", "N", "Ga", "N", "Al", "N", "Ga", "N", "Al", "N", "Al", "N", "In", "N", "Al", "N", "Al", "N", "Ga", "N", "Al", "N"], "positions_A": [[-0.0, 1.791, 1.297], [-0.0, 1.791, 3.244], [1.551, 0.895, 3.892], [1.551, 0.895, 0.649], [-0.0, 1.791, 6.487], [-0.0, 1.791, 8.434], [1.551, 0.895, 9.082], [1.551, 0.895, 5.839], [-1.551, 4.477, 1.297], [-1.551, 4.477, 3.244], [-0.0, 3.582, 3.892], [-0.0, 3.582, 0.649], [-1.551, 4.477, 6.487], [-1.551, 4.477, 8.434], [-0.0, 3.582, 9.082], [-0.0, 3.582, 5.839], [3.102, 1.791, 1.297], [3.102, 1.791, 3.244], [4.653, 0.895, 3.892], [4.653, 0.895, 0.649], [3.102, 1.791, 6.487], [3.102, 1.791, 8.434], [4.653, 0.895, 9.082], [4.653, 0.895, 5.839], [1.551, 4.477, 1.297], [1.551, 4.477, 3.244], [3.102, 3.582, 3.892], [3.102, 3.582, 0.649], [1.551, 4.477, 6.487], [1.551, 4.477, 8.434], [3.102, 3.582, 9.082], [3.102, 3.582, 5.839]]}, "structure_after_relaxing": {"cell_A": [[6.204, 0.0, 0.0], [-3.102, 5.373, 0.0], [0.0, 0.0, 10.389]], "symbols": ["In", "N", "Al", "N", "Al", "N", "Ga", "N", "Al", "N", "Al", "N", "Ga", "N", "Al", "N", "Ga", "N", "Al", "N", "Al", "N", "In", "N", "Al", "N", "Al", "N", "Ga", "N", "Al", "N"], "positions_A": [[0.041, 1.818, 1.41], [-0.002, 1.779, 3.505], [1.56, 0.865, 3.958], [1.646, 0.814, 0.58], [0.01, 1.801, 6.429], [0.087, 1.894, 8.317], [1.563, 0.912, 9.029], [1.559, 0.908, 5.839], [-1.536, 4.476, 1.273], [-1.548, 4.474, 3.215], [-0.011, 3.597, 3.933], [0.011, 3.716, 0.561], [-1.561, 4.465, 6.5], [-1.56, 4.435, 8.456], [0.012, 3.593, 9.051], [-0.011, 3.567, 5.802], [3.083, 1.8, 1.365], [3.086, 1.78, 3.327], [4.63, 0.869, 3.95], [4.572, 0.813, 0.798], [3.09, 1.807, 6.443], [3.02, 1.906, 8.31], [4.647, 0.91, 9.103], [4.641, 0.92, 5.853], [1.542, 4.455, 1.339], [1.54, 4.457, 3.26], [3.104, 3.583, 3.877], [3.098, 3.619, 0.64], [1.558, 4.454, 6.471], [1.562, 4.345, 8.398], [3.092, 3.581, 9.085], [3.11, 3.552, 5.758]]}}, "superlattice_before_relaxing": {"cell_A": [[6.204, 0.0, 0.0], [-3.102, 5.373, 0.0], [0.0, 0.0, 31.13]], "symbols": ["Al", "N", "Ga", "N", "Ga", "N", "Ga", "N", "Ga", "N", "Al", "N", "Ga", "N", "Ga", "N", "Ga", "N", "Ga", "N", "Al", "N", "Ga", "N", "Ga", "N", "Ga", "N", "Al", "N", "Ga", "N", "Al", "N", "Ga", "N", "Ga", "N", "Al", "N", "Ga", "N", "Ga", "N", "Ga", "N", "Ga", "N", "In", "N", "Al", "N", "Al", "N", "Ga", "N", "Al", "N", "Al", "N", "Ga", "N", "Al", "N", "Ga", "N", "Al", "N", "Al", "N", "In", "N", "Al", "N", "Al", "N", "Ga", "N", "Al", "N", "In", "N", "Al", "N", "Al", "N", "Al", "N", "Ga", "N", "Al", "N", "Al", "N", "Al", "N"], "positions_A": [[-0.002, 1.793, 1.306], [-0.004, 1.829, 3.203], [1.545, 0.9, 3.894], [1.516, 0.914, 0.665], [0.0, 1.798, 6.476], [0.0, 1.793, 8.41], [1.554, 0.9, 9.08], [1.584, 0.917, 5.835], [-1.55, 4.475, 1.313], [-1.522, 4.456, 3.264], [0.001, 3.575, 3.888], [0.002, 3.544, 0.659], [-1.541, 4.475, 6.475], [-1.545, 4.478, 8.415], [0.008, 3.583, 9.082], [0.035, 3.599, 5.776], [3.104, 1.791, 1.302], [3.104, 1.794, 3.235], [4.657, 0.898, 3.906], [4.688, 0.912, 0.654], [3.104, 1.79, 6.479], [3.102, 1.787, 8.366], [4.65, 0.891, 9.067], [4.621, 0.878, 5.858], [1.549, 4.478, 1.316], [1.52, 4.459, 3.258], [3.099, 3.582, 3.92], [3.099, 3.584, 0.631], [1.544, 4.475, 6.464], [1.545, 4.477, 8.354], [3.094, 3.58, 9.054], [3.07, 3.562, 5.87], [-0.002, 1.793, 11.671], [-0.004, 1.829, 13.568], [1.545, 0.9, 14.258], [1.516, 0.914, 11.03], [-1.55, 4.475, 11.678], [-1.522, 4.456, 13.628], [0.001, 3.575, 14.252], [0.002, 3.544, 11.024], [3.104, 1.791, 11.667], [3.104, 1.794, 13.6], [4.657, 0.898, 14.271], [4.688, 0.912, 11.019], [1.549, 4.478, 11.68], [1.52, 4.459, 13.623], [3.099, 3.582, 14.285], [3.099, 3.584, 10.995], [0.041, 1.818, 16.957], [-0.002, 1.779, 19.052], [1.56, 0.865, 19.505], [1.646, 0.814, 16.128], [0.01, 1.801, 21.977], [0.087, 1.894, 23.864], [1.563, 0.912, 24.576], [1.559, 0.908, 21.386], [-1.536, 4.476, 16.82], [-1.548, 4.474, 18.762], [-0.011, 3.597, 19.48], [0.011, 3.716, 16.108], [-1.561, 4.465, 22.047], [-1.56, 4.435, 24.003], [0.012, 3.593, 24.598], [-0.011, 3.567, 21.349], [3.083, 1.8, 16.912], [3.086, 1.78, 18.874], [4.63, 0.869, 19.497], [4.572, 0.813, 16.345], [3.09, 1.807, 21.99], [3.02, 1.906, 23.858], [4.647, 0.91, 24.65], [4.641, 0.92, 21.4], [1.542, 4.455, 16.886], [1.54, 4.457, 18.807], [3.104, 3.583, 19.424], [3.098, 3.619, 16.187], [1.558, 4.454, 22.019], [1.562, 4.345, 23.945], [3.092, 3.581, 24.633], [3.11, 3.552, 21.305], [0.041, 1.818, 27.346], [-0.002, 1.779, 29.441], [1.56, 0.865, 29.894], [1.646, 0.814, 26.516], [-1.536, 4.476, 27.209], [-1.548, 4.474, 29.151], [-0.011, 3.597, 29.869], [0.011, 3.716, 26.497], [3.083, 1.8, 27.301], [3.086, 1.78, 29.263], [4.63, 0.869, 29.886], [4.572, 0.813, 26.734], [1.542, 4.455, 27.274], [1.54, 4.457, 29.195], [3.104, 3.583, 29.813], [3.098, 3.619, 26.576]]}, "superlattice_after_relaxing": {"cell_A": [[6.204, 0.0, 0.0], [-3.102, 5.373, 0.0], [0.0, 0.0, 31.13]], "symbols": ["Al", "N", "Ga", "N", "Ga", "N", "Ga", "N", "Ga", "N", "Al", "N", "Ga", "N", "Ga", "N", "Ga", "N", "Ga", "N", "Al", "N", "Ga", "N", "Ga", "N", "Ga", "N", "Al", "N", "Ga", "N", "Al", "N", "Ga", "N", "Ga", "N", "Al", "N", "Ga", "N", "Ga", "N", "Ga", "N", "Ga", "N", "In", "N", "Al", "N", "Al", "N", "Ga", "N", "Al", "N", "Al", "N", "Ga", "N", "Al", "N", "Ga", "N", "Al", "N", "Al", "N", "In", "N", "Al", "N", "Al", "N", "Ga", "N", "Al", "N", "In", "N", "Al", "N", "Al", "N", "Al", "N", "Ga", "N", "Al", "N", "Al", "N", "Al", "N"], "positions_A": [[-0.009, 1.786, 1.269], [-0.008, 1.825, 3.179], [1.538, 0.899, 3.882], [1.52, 0.893, 0.651], [-0.003, 1.793, 6.47], [-0.002, 1.79, 8.406], [1.551, 0.898, 9.078], [1.581, 0.914, 5.826], [-1.558, 4.466, 1.323], [-1.527, 4.449, 3.265], [-0.001, 3.566, 3.875], [-0.01, 3.553, 0.637], [-1.542, 4.472, 6.466], [-1.546, 4.476, 8.41], [0.005, 3.58, 9.077], [0.033, 3.593, 5.767], [3.099, 1.789, 1.288], [3.099, 1.791, 3.223], [4.655, 0.894, 3.889], [4.672, 0.895, 0.634], [3.102, 1.784, 6.471], [3.1, 1.782, 8.36], [4.648, 0.889, 9.068], [4.618, 0.874, 5.845], [1.547, 4.468, 1.306], [1.517, 4.451, 3.249], [3.093, 3.575, 3.917], [3.101, 3.585, 0.588], [1.54, 4.472, 6.455], [1.541, 4.477, 8.348], [3.092, 3.577, 9.041], [3.066, 3.557, 5.866], [-0.002, 1.794, 11.681], [-0.002, 1.835, 13.591], [1.555, 0.889, 14.254], [1.514, 0.915, 11.033], [-1.554, 4.471, 11.671], [-1.526, 4.45, 13.616], [-0.001, 3.594, 14.26], [0.001, 3.54, 11.022], [3.102, 1.795, 11.668], [3.102, 1.805, 13.606], [4.648, 0.889, 14.257], [4.687, 0.912, 11.026], [1.551, 4.472, 11.676], [1.525, 4.451, 13.619], [3.102, 3.588, 14.309], [3.098, 3.582, 10.983], [-0.0, 1.797, 16.942], [0.001, 1.785, 19.043], [1.568, 0.875, 19.504], [1.636, 0.805, 16.18], [0.018, 1.808, 21.988], [0.091, 1.899, 23.875], [1.568, 0.915, 24.584], [1.565, 0.918, 21.387], [-1.531, 4.476, 16.872], [-1.54, 4.48, 18.792], [-0.0, 3.604, 19.482], [0.001, 3.713, 16.147], [-1.556, 4.471, 22.044], [-1.556, 4.439, 24.004], [0.015, 3.6, 24.603], [-0.002, 3.571, 21.352], [3.103, 1.777, 16.9], [3.105, 1.779, 18.869], [4.64, 0.879, 19.518], [4.568, 0.804, 16.183], [3.095, 1.814, 21.998], [3.024, 1.911, 23.865], [4.65, 0.915, 24.661], [4.649, 0.928, 21.413], [1.532, 4.477, 16.877], [1.543, 4.482, 18.802], [3.107, 3.588, 19.418], [3.102, 3.62, 16.284], [1.565, 4.459, 22.026], [1.567, 4.351, 23.953], [3.097, 3.586, 24.64], [3.112, 3.556, 21.304], [0.046, 1.827, 27.348], [-0.001, 1.783, 29.44], [1.555, 0.867, 29.902], [1.651, 0.816, 26.527], [-1.533, 4.48, 27.222], [-1.548, 4.472, 29.168], [-0.009, 3.593, 29.889], [0.012, 3.724, 26.502], [3.085, 1.806, 27.314], [3.084, 1.782, 29.278], [4.634, 0.867, 29.878], [4.575, 0.818, 26.746], [1.544, 4.458, 27.282], [1.538, 4.452, 29.203], [3.101, 3.584, 29.831], [3.102, 3.623, 26.584]]}, "run_times": ["r²SCAN+rVV10 relaxation of a strained layer in VASP, 2 runs (32 atoms): 891 to 1,080 s each on 16 vCPUs (AMD EPYC).", "r²SCAN and HSE06 levels of a strained layer in VASP, 2 runs (32 atoms): 1,220 to 4,783 s each on 16 vCPUs (AMD EPYC).", "r²SCAN levels of a strained layer, without and with spin–orbit coupling, in VASP, 2 runs (32 atoms): 504 to 847 s each on 16 vCPUs (AMD EPYC).", "r²SCAN relaxation of the superlattice in VASP, 3 runs (96 atoms): 2,070 to 4,250 s each on 60 vCPUs (AMD EPYC)."]}